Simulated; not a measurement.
{"formula": "Li3PbF7", "space_group": "Cm", "property": "band gap", "method": {"name": "HSE06, without phonons or spin–orbit coupling, but for the values that name the coupling", "program": "dft"}, "notes": ["The change that spin–orbit coupling makes to the gap is from HSE06 made self-consistent with it.", "Coordinates of k are in the reciprocal axes of the conventional cell."], "values": {"band_gap_eV": 4.89, "gap_type": "indirect", "valence_top_at": "zone-boundary point k = (0, 0, 0.5)", "conduction_bottom_at": "Γ", "least_direct_gap_eV": 5.11, "least_direct_gap_at": "Γ", "band_gap_with_spin_orbit_eV": 4.92, "least_direct_gap_with_spin_orbit_eV": 5.14}, "structure": {"cell": {"a": 6.438, "b": 7.868, "c": 5.599, "beta": 117.85}, "sites": [["Li", "2a", 0, 0, 0], ["Li", "4b", 0.0919, 0.248, 0.679], ["Pb", "2a", 0.5196, 0, 0.1324], ["F", "2a", 0.164, 0, 0.7887], ["F", "2a", 0.303, 0, 0.3125], ["F", "2a", 0.6743, 0, 0.8752], ["F", "4b", 0.2358, 0.3318, 0.4449], ["F", "4b", 0.4513, 0.2486, 0.9498]], "relaxed_in": "r²SCAN", "starting_structure": "a calculated one from the Alexandria database"}, "ground_state": {"method": "r²SCAN", "program": "dft", "energy_above_hull_meV_per_atom": 71, "band_gap_eV": 3.47, "band_gap_with_spin_orbit_eV": 3.5, "magnetic_order": "none"}, "notes_on_the_results": {"on_the_method": {"known_error": "In our tests on ten ionic halides to which it gave 4 to 6 eV, HSE06 was 1.1 to 2.6 eV narrower than the measured band gap."}}, "run_times": {"this_property": ["HSE06 single point with band energies, 2 runs (11 atoms): 9 s (36 k-points, bands at 1 k-point) and 14 s (45 k-points, bands at 5 k-points) on 16 vCPUs (Intel Xeon).", "HSE06+SOC single point with band energies (11 atoms, 36 k-points, bands at 1 k-point): 48 s on 16 vCPUs (Intel Xeon).", "Together these used 19 vCPU-minutes."]}}